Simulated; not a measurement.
{"series": "Core levels of the products of the adsorption of benzaldehyde on Si(100)", "what_changes": "how the surface is ended", "about": "These values are gathered from the members' own records, and the series may have further members that aren't given here. A pair of members is compared in the methods that have both. The methods disagree on it if two put it in opposite orders, each by more than any stated margin, and it's otherwise too close to tell if one is within that margin. Signs are counted likewise. A percentage is null where the mean size is within the margin. Agreement between methods doesn't show that they're right.", "quantities": [{"quantity": "O 1s binding energy from the clean face's vacuum level, in eV", "methods_and_checks": ["Plane-wave PAW DFT in VASP 6.6.1, as the difference of total energies with and without a core hole, corrected on a surface for the hole's periodic images. Each functional takes the same structure, which r²SCAN+rVV10 in our DFT code relaxed, mostly from a learned potential's proposal. Each element's binding energies are tied to one measured line, so the functionals' agreement on their size shows little, and it's their changes between members that test them. The runs have a frozen core, and on our test molecules r²SCAN's 2p shifts of Al, Si, P and S were on average 6 to 7% larger than all-electron PySCF's, by up to 0.6 eV, and some metals' were off by as large a share or more. A small shift whose initial- and final-state parts nearly cancel can be off by a larger one. A member with unlike atoms of an element gives the sort that its note names. Unless the quantity names an element, that atom can be of another element from one member to the next, as the one that binds comes first. Outside metals each face has its own zero, its vacuum level, so a change of binding energy between faces includes that of their potentials, and spectra wouldn't show it as it stands. Members can differ in their site and coverage, and their own records have the known errors."], "members": [{"member": "Si(100)-(2×1), with one Cl on each dimer atom", "note": "1s of O in C7H6O, bonded to C, and to Si of the surface; its sort is unchecked against measurements", "r²SCAN": 537.28, "HSE06": 537.29, "PBEsol": 537.33}, {"member": "Si(100)-(2×1), with one H on each dimer atom", "note": "1s of O in C7H7O, bonded to C, and to Si of the surface; its sort is unchecked against measurements", "r²SCAN": 536.29, "HSE06": 536.24, "PBEsol": 536.37}, {"member": "Si(100)-(2×1), with one OH and one H on each dimer, and every OH on the same side of the row", "note": "1s of O in C7H6O, bonded to C, and to Si of the surface; its sort is unchecked against measurements", "r²SCAN": 536.15, "HSE06": 536.12, "PBEsol": 536.22}], "agreement": {"margin": 0.1, "all methods": {"on_each_member's_sign": {"agree": 3, "disagree": 0}, "on_each_pair's_order": {"agree": 3, "disagree": 0}}, "HSE06 against r²SCAN": {"on_each_member's_sign": {"agree": 3, "disagree": 0}, "on_each_pair's_order": {"agree": 3, "disagree": 0}, "mean_difference": -0.0233, "mean_absolute_difference_as_percent_of_the_mean_size": 0.0, "mean_absolute_difference_in_changes_between_members_as_percent_of_their_mean_size": 5.3}, "PBEsol against r²SCAN": {"on_each_member's_sign": {"agree": 3, "disagree": 0}, "on_each_pair's_order": {"agree": 3, "disagree": 0}, "mean_difference": 0.0667, "mean_absolute_difference_as_percent_of_the_mean_size": 0.0, "mean_absolute_difference_in_changes_between_members_as_percent_of_their_mean_size": 2.7}}}, {"quantity": "shift from free benzaldehyde's O bonded to C, in eV", "methods_and_checks": ["Plane-wave PAW DFT in VASP 6.6.1, as the difference of total energies with and without a core hole, corrected on a surface for the hole's periodic images. Each functional takes the same structure, which r²SCAN+rVV10 in our DFT code relaxed, mostly from a learned potential's proposal. Each element's binding energies are tied to one measured line, so the functionals' agreement on their size shows little, and it's their changes between members that test them. The runs have a frozen core, and on our test molecules r²SCAN's 2p shifts of Al, Si, P and S were on average 6 to 7% larger than all-electron PySCF's, by up to 0.6 eV, and some metals' were off by as large a share or more. A small shift whose initial- and final-state parts nearly cancel can be off by a larger one. A member with unlike atoms of an element gives the sort that its note names. Unless the quantity names an element, that atom can be of another element from one member to the next, as the one that binds comes first. Outside metals each face has its own zero, its vacuum level, so a change of binding energy between faces includes that of their potentials, and spectra wouldn't show it as it stands. Members can differ in their site and coverage, and their own records have the known errors."], "members": [{"member": "Si(100)-(2×1), with one Cl on each dimer atom", "note": "1s of O in C7H6O, bonded to C, and to Si of the surface; counted from free benzaldehyde's O bonded to C; its sort is unchecked against measurements", "r²SCAN": -0.12, "HSE06": -0.11, "PBEsol": -0.17}, {"member": "Si(100)-(2×1), with one H on each dimer atom", "note": "1s of O in C7H7O, bonded to C, and to Si of the surface; counted from free benzaldehyde's O bonded to C; its sort is unchecked against measurements", "r²SCAN": -1.1, "HSE06": -1.16, "PBEsol": -1.13}, {"member": "Si(100)-(2×1), with one OH and one H on each dimer, and every OH on the same side of the row", "note": "1s of O in C7H6O, bonded to C, and to Si of the surface; counted from free benzaldehyde's O bonded to C; its sort is unchecked against measurements", "r²SCAN": -1.24, "HSE06": -1.28, "PBEsol": -1.28}], "agreement": {"margin": 0.1, "all methods": {"on_each_member's_sign": {"agree": 3, "disagree": 0}, "on_each_pair's_order": {"agree": 3, "disagree": 0}}, "HSE06 against r²SCAN": {"on_each_member's_sign": {"agree": 3, "disagree": 0}, "on_each_pair's_order": {"agree": 3, "disagree": 0}, "mean_difference": -0.03, "mean_absolute_difference_as_percent_of_the_mean_size": 4.5, "mean_absolute_difference_in_changes_between_members_as_percent_of_their_mean_size": 6.2}, "PBEsol against r²SCAN": {"on_each_member's_sign": {"agree": 3, "disagree": 0}, "on_each_pair's_order": {"agree": 3, "disagree": 0}, "mean_difference": -0.04, "mean_absolute_difference_as_percent_of_the_mean_size": 4.9, "mean_absolute_difference_in_changes_between_members_as_percent_of_their_mean_size": 1.8}}}, {"quantity": "C 1s binding energy from the clean face's vacuum level, in eV", "methods_and_checks": ["Plane-wave PAW DFT in VASP 6.6.1, as the difference of total energies with and without a core hole, corrected on a surface for the hole's periodic images. Each functional takes the same structure, which r²SCAN+rVV10 in our DFT code relaxed, mostly from a learned potential's proposal. Each element's binding energies are tied to one measured line, so the functionals' agreement on their size shows little, and it's their changes between members that test them. The runs have a frozen core, and on our test molecules r²SCAN's 2p shifts of Al, Si, P and S were on average 6 to 7% larger than all-electron PySCF's, by up to 0.6 eV, and some metals' were off by as large a share or more. A small shift whose initial- and final-state parts nearly cancel can be off by a larger one. A member with unlike atoms of an element gives the sort that its note names. Unless the quantity names an element, that atom can be of another element from one member to the next, as the one that binds comes first. Outside metals each face has its own zero, its vacuum level, so a change of binding energy between faces includes that of their potentials, and spectra wouldn't show it as it stands. Members can differ in their site and coverage, and their own records have the known errors."], "members": [{"member": "Si(100)-(2×1), with one Cl on each dimer atom", "note": "1s of C in C7H6O, bonded to H, O and C, and to Si of the surface; its sort is unchecked against measurements", "r²SCAN": 290.98, "HSE06": 291.1, "PBEsol": 290.97}, {"member": "Si(100)-(2×1), with one H on each dimer atom", "note": "1s of C in C7H7O, bonded to 2 H, O and C; its sort is unchecked against measurements", "r²SCAN": 290.99, "HSE06": 291.03, "PBEsol": 290.93}, {"member": "Si(100)-(2×1), with one OH and one H on each dimer, and every OH on the same side of the row", "note": "1s of C in C7H6O, bonded to H, O and C, and to Si of the surface; its sort is unchecked against measurements", "r²SCAN": 290.17, "HSE06": 290.25, "PBEsol": 290.19}], "agreement": {"margin": 0.1, "all methods": {"on_each_member's_sign": {"agree": 3, "disagree": 0}, "on_each_pair's_order": {"agree": 2, "disagree": 0, "too_close_to_tell": 1}}, "HSE06 against r²SCAN": {"on_each_member's_sign": {"agree": 3, "disagree": 0}, "on_each_pair's_order": {"agree": 2, "disagree": 0, "too_close_to_tell": 1}, "mean_difference": 0.08, "mean_absolute_difference_as_percent_of_the_mean_size": 0.0, "mean_absolute_difference_in_changes_between_members_as_percent_of_their_mean_size": 9.8}, "PBEsol against r²SCAN": {"on_each_member's_sign": {"agree": 3, "disagree": 0}, "on_each_pair's_order": {"agree": 2, "disagree": 0, "too_close_to_tell": 1}, "mean_difference": -0.0167, "mean_absolute_difference_as_percent_of_the_mean_size": 0.0, "mean_absolute_difference_in_changes_between_members_as_percent_of_their_mean_size": 9.8}}}, {"quantity": "shift from free benzaldehyde's C bonded to H, O and C, in eV", "methods_and_checks": ["Plane-wave PAW DFT in VASP 6.6.1, as the difference of total energies with and without a core hole, corrected on a surface for the hole's periodic images. Each functional takes the same structure, which r²SCAN+rVV10 in our DFT code relaxed, mostly from a learned potential's proposal. Each element's binding energies are tied to one measured line, so the functionals' agreement on their size shows little, and it's their changes between members that test them. The runs have a frozen core, and on our test molecules r²SCAN's 2p shifts of Al, Si, P and S were on average 6 to 7% larger than all-electron PySCF's, by up to 0.6 eV, and some metals' were off by as large a share or more. A small shift whose initial- and final-state parts nearly cancel can be off by a larger one. A member with unlike atoms of an element gives the sort that its note names. Unless the quantity names an element, that atom can be of another element from one member to the next, as the one that binds comes first. Outside metals each face has its own zero, its vacuum level, so a change of binding energy between faces includes that of their potentials, and spectra wouldn't show it as it stands. Members can differ in their site and coverage, and their own records have the known errors."], "members": [{"member": "Si(100)-(2×1), with one Cl on each dimer atom", "note": "1s of C in C7H6O, bonded to H, O and C, and to Si of the surface; counted from free benzaldehyde's C bonded to H, O and C; its sort is unchecked against measurements", "r²SCAN": -2.05, "HSE06": -2.15, "PBEsol": -2.01}, {"member": "Si(100)-(2×1), with one H on each dimer atom", "note": "1s of C in C7H7O, bonded to 2 H, O and C; counted from free benzaldehyde's C bonded to H, O and C; its sort is unchecked against measurements", "r²SCAN": -2.04, "HSE06": -2.22, "PBEsol": -2.05}, {"member": "Si(100)-(2×1), with one OH and one H on each dimer, and every OH on the same side of the row", "note": "1s of C in C7H6O, bonded to H, O and C, and to Si of the surface; counted from free benzaldehyde's C bonded to H, O and C; its sort is unchecked against measurements", "r²SCAN": -2.86, "HSE06": -2.99, "PBEsol": -2.79}], "agreement": {"margin": 0.1, "all methods": {"on_each_member's_sign": {"agree": 3, "disagree": 0}, "on_each_pair's_order": {"agree": 2, "disagree": 0, "too_close_to_tell": 1}}, "HSE06 against r²SCAN": {"on_each_member's_sign": {"agree": 3, "disagree": 0}, "on_each_pair's_order": {"agree": 2, "disagree": 0, "too_close_to_tell": 1}, "mean_difference": -0.137, "mean_absolute_difference_as_percent_of_the_mean_size": 5.9, "mean_absolute_difference_in_changes_between_members_as_percent_of_their_mean_size": 9.8}, "PBEsol against r²SCAN": {"on_each_member's_sign": {"agree": 3, "disagree": 0}, "on_each_pair's_order": {"agree": 2, "disagree": 0, "too_close_to_tell": 1}, "mean_difference": 0.0333, "mean_absolute_difference_as_percent_of_the_mean_size": 1.7, "mean_absolute_difference_in_changes_between_members_as_percent_of_their_mean_size": 9.8}}}, {"quantity": "shift from free benzaldehyde's C bonded to 3 C, in eV", "methods_and_checks": ["Plane-wave PAW DFT in VASP 6.6.1, as the difference of total energies with and without a core hole, corrected on a surface for the hole's periodic images. Each functional takes the same structure, which r²SCAN+rVV10 in our DFT code relaxed, mostly from a learned potential's proposal. Each element's binding energies are tied to one measured line, so the functionals' agreement on their size shows little, and it's their changes between members that test them. The runs have a frozen core, and on our test molecules r²SCAN's 2p shifts of Al, Si, P and S were on average 6 to 7% larger than all-electron PySCF's, by up to 0.6 eV, and some metals' were off by as large a share or more. A small shift whose initial- and final-state parts nearly cancel can be off by a larger one. A member with unlike atoms of an element gives the sort that its note names. Unless the quantity names an element, that atom can be of another element from one member to the next, as the one that binds comes first. Outside metals each face has its own zero, its vacuum level, so a change of binding energy between faces includes that of their potentials, and spectra wouldn't show it as it stands. Members can differ in their site and coverage, and their own records have the known errors."], "members": [{"member": "Si(100)-(2×1), with one Cl on each dimer atom", "note": "1s of C in C7H6O, bonded to 3 C; counted from free benzaldehyde's C bonded to 3 C; its sort is unchecked against measurements", "r²SCAN": -1.14, "HSE06": -1.12, "PBEsol": -1.18}, {"member": "Si(100)-(2×1), with one H on each dimer atom", "note": "1s of C in C7H7O, bonded to 3 C; counted from free benzaldehyde's C bonded to 3 C; its sort is unchecked against measurements", "r²SCAN": -1.44, "HSE06": -1.46, "PBEsol": -1.46}, {"member": "Si(100)-(2×1), with one OH and one H on each dimer, and every OH on the same side of the row", "note": "1s of C in C7H6O, bonded to 3 C; counted from free benzaldehyde's C bonded to 3 C; its sort is unchecked against measurements", "r²SCAN": -1.69, "HSE06": -1.67, "PBEsol": -1.72}], "agreement": {"margin": 0.1, "all methods": {"on_each_member's_sign": {"agree": 3, "disagree": 0}, "on_each_pair's_order": {"agree": 3, "disagree": 0}}, "HSE06 against r²SCAN": {"on_each_member's_sign": {"agree": 3, "disagree": 0}, "on_each_pair's_order": {"agree": 3, "disagree": 0}, "mean_difference": 0.00667, "mean_absolute_difference_as_percent_of_the_mean_size": 1.4, "mean_absolute_difference_in_changes_between_members_as_percent_of_their_mean_size": 7.3}, "PBEsol against r²SCAN": {"on_each_member's_sign": {"agree": 3, "disagree": 0}, "on_each_pair's_order": {"agree": 3, "disagree": 0}, "mean_difference": -0.03, "mean_absolute_difference_as_percent_of_the_mean_size": 2.1, "mean_absolute_difference_in_changes_between_members_as_percent_of_their_mean_size": 3.6}}}, {"quantity": "shift from free benzaldehyde's C bonded to H and 2 C, in eV", "methods_and_checks": ["Plane-wave PAW DFT in VASP 6.6.1, as the difference of total energies with and without a core hole, corrected on a surface for the hole's periodic images. Each functional takes the same structure, which r²SCAN+rVV10 in our DFT code relaxed, mostly from a learned potential's proposal. Each element's binding energies are tied to one measured line, so the functionals' agreement on their size shows little, and it's their changes between members that test them. The runs have a frozen core, and on our test molecules r²SCAN's 2p shifts of Al, Si, P and S were on average 6 to 7% larger than all-electron PySCF's, by up to 0.6 eV, and some metals' were off by as large a share or more. A small shift whose initial- and final-state parts nearly cancel can be off by a larger one. A member with unlike atoms of an element gives the sort that its note names. Unless the quantity names an element, that atom can be of another element from one member to the next, as the one that binds comes first. Outside metals each face has its own zero, its vacuum level, so a change of binding energy between faces includes that of their potentials, and spectra wouldn't show it as it stands. Members can differ in their site and coverage, and their own records have the known errors."], "members": [{"member": "Si(100)-(2×1), with one Cl on each dimer atom", "note": "1s of C in C7H6O, bonded to H and 2 C; counted from free benzaldehyde's C bonded to H and 2 C (the mean of 5 such atoms, at 290.73 eV in r²SCAN, which lie from 290.63 to 290.79); its sort is unchecked against measurements", "r²SCAN": -1.32, "HSE06": -1.31, "PBEsol": -1.37}, {"member": "Si(100)-(2×1), with one H on each dimer atom", "note": "1s of C in C7H7O, bonded to H and 2 C; counted from free benzaldehyde's C bonded to H and 2 C (the mean of 5 such atoms, at 290.73 eV in r²SCAN, which lie from 290.63 to 290.79); its sort is unchecked against measurements", "r²SCAN": -1.64, "HSE06": -1.65, "PBEsol": -1.67}, {"member": "Si(100)-(2×1), with one OH and one H on each dimer, and every OH on the same side of the row", "note": "1s of C in C7H6O, bonded to H and 2 C; counted from free benzaldehyde's C bonded to H and 2 C (the mean of 5 such atoms, at 290.73 eV in r²SCAN, which lie from 290.63 to 290.79); its sort is unchecked against measurements", "r²SCAN": -1.74, "HSE06": -1.72, "PBEsol": -1.78}], "agreement": {"margin": 0.1, "all methods": {"on_each_member's_sign": {"agree": 3, "disagree": 0}, "on_each_pair's_order": {"agree": 2, "disagree": 0, "too_close_to_tell": 1}}, "HSE06 against r²SCAN": {"on_each_member's_sign": {"agree": 3, "disagree": 0}, "on_each_pair's_order": {"agree": 2, "disagree": 0, "too_close_to_tell": 1}, "mean_difference": 0.00667, "mean_absolute_difference_as_percent_of_the_mean_size": 0.9, "mean_absolute_difference_in_changes_between_members_as_percent_of_their_mean_size": 7.1}, "PBEsol against r²SCAN": {"on_each_member's_sign": {"agree": 3, "disagree": 0}, "on_each_pair's_order": {"agree": 2, "disagree": 0, "too_close_to_tell": 1}, "mean_difference": -0.04, "mean_absolute_difference_as_percent_of_the_mean_size": 2.6, "mean_absolute_difference_in_changes_between_members_as_percent_of_their_mean_size": 4.8}}}, {"quantity": "shift from the substrate's own line, of a surface atom that the species has changed, in eV", "methods_and_checks": ["Plane-wave PAW DFT in VASP 6.6.1, as the difference of total energies with and without a core hole, corrected on a surface for the hole's periodic images. Each functional takes the same structure, which r²SCAN+rVV10 in our DFT code relaxed, mostly from a learned potential's proposal. Each element's binding energies are tied to one measured line, so the functionals' agreement on their size shows little, and it's their changes between members that test them. The runs have a frozen core, and on our test molecules r²SCAN's 2p shifts of Al, Si, P and S were on average 6 to 7% larger than all-electron PySCF's, by up to 0.6 eV, and some metals' were off by as large a share or more. A small shift whose initial- and final-state parts nearly cancel can be off by a larger one. A member with unlike atoms of an element gives the sort that its note names. Unless the quantity names an element, that atom can be of another element from one member to the next, as the one that binds comes first. Outside metals each face has its own zero, its vacuum level, so a change of binding energy between faces includes that of their potentials, and spectra wouldn't show it as it stands. Members can differ in their site and coverage, and their own records have the known errors."], "members": [{"member": "Si(100)-(2×1), with one Cl on each dimer atom", "note": "2p3/2 of surface Si bonded to Cl and 2 Si, and to O of the species; its sort is unchecked against measurements", "r²SCAN": 1.53, "HSE06": 1.52, "PBEsol": 1.35}, {"member": "Si(100)-(2×1), with one H on each dimer atom", "note": "2p3/2 of surface Si bonded to 3 Si, and to O of the species; its sort is unchecked against measurements", "r²SCAN": 0.86, "HSE06": 0.87, "PBEsol": 0.77}, {"member": "Si(100)-(2×1), with one OH and one H on each dimer, and every OH on the same side of the row", "note": "2p3/2 of surface Si bonded to O and 2 Si, and to O of the species; its sort is unchecked against measurements", "r²SCAN": 1.66, "HSE06": 1.64, "PBEsol": 1.47}], "agreement": {"margin": 0.1, "all methods": {"on_each_member's_sign": {"agree": 3, "disagree": 0}, "on_each_pair's_order": {"agree": 3, "disagree": 0}}, "HSE06 against r²SCAN": {"on_each_member's_sign": {"agree": 3, "disagree": 0}, "on_each_pair's_order": {"agree": 3, "disagree": 0}, "mean_difference": -0.00667, "mean_absolute_difference_as_percent_of_the_mean_size": 1.0, "mean_absolute_difference_in_changes_between_members_as_percent_of_their_mean_size": 3.8}, "PBEsol against r²SCAN": {"on_each_member's_sign": {"agree": 3, "disagree": 0}, "on_each_pair's_order": {"agree": 3, "disagree": 0}, "mean_difference": -0.153, "mean_absolute_difference_as_percent_of_the_mean_size": 11.4, "mean_absolute_difference_in_changes_between_members_as_percent_of_their_mean_size": 12.5}}}]}